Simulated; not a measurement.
{"series": "Ions by the loss of O from CrO2X2, in the gas", "what_changes": "the ligand X", "about": "These values are gathered from the members' own records, and the series may have further members that aren't given here. A pair of members is compared in the methods that have both. The methods disagree on it if two put it in opposite orders, each by more than any stated margin, and it's otherwise too close to tell if one is within that margin. Signs are counted likewise. A percentage is null where the mean size is within the margin. Agreement between methods doesn't show that they're right.", "quantities": [{"quantity": "the threshold at 0 K of dissociative attachment, with the electron on what is lost, in eV", "methods_and_checks": ["A threshold is the least energy that an electron has to bring for the parts at rest, with no barrier or resonance calculated, and a negative one means that the step gives out energy. Single points in PySCF, in a triple-zeta basis with diffuse functions (quadruple zeta for CCSD(T)), on ωB97X-D3(BJ) structures, with a shared spin–orbit shift and, unless the value is vertical, zero-point energy. A member may never have been made. Each ion has the lowest form that any start reached. Other isomers weren't searched for, and may lie lower. Thresholds of attachment aren't checked against measurements."], "members": [{"member": "e⁻ + CrO2H2 → Cr(O)H2 + O⁻ (X = H)", "note": "ωB97M-V is 1.01 eV from CCSD(T) for this value, so the main value is unsure. CCSD(T) is unsure, since its triples move it by 1.38 eV for this value. Its own record has more doubts.", "ωB97M-V": 2.96, "PBE0-D3(BJ)": 3.1, "r²SCAN-D4": 3.97, "B2GP-PLYP-D3(BJ)": 4.8, "CCSD(T)": 3.98}, {"member": "e⁻ + CrO2Me2 → Cr(O)Me2 + O⁻ (X = Me)", "note": "ωB97M-V is 1.03 eV from CCSD(T) for this value, so the main value is unsure. CCSD(T) is unsure, since its triples move it by 1.41 eV for this value. Its own record has more doubts.", "ωB97M-V": 3.14, "PBE0-D3(BJ)": 3.3, "r²SCAN-D4": 4.19, "B2GP-PLYP-D3(BJ)": 4.98, "CCSD(T)": 4.17}, {"member": "e⁻ + CrO2Et2 → Cr(O)Et2 + O⁻ (X = Et)", "note": "ωB97M-V is 0.99 eV from CCSD(T) for this value, so the main value is unsure. CCSD(T) is unsure, since its triples move it by 1.34 eV for this value. Its own record has more doubts.", "ωB97M-V": 3.39, "PBE0-D3(BJ)": 3.55, "r²SCAN-D4": 4.4, "B2GP-PLYP-D3(BJ)": 5.24, "CCSD(T)": 4.38}, {"member": "e⁻ + CrO2F2 → CrOF2 + O⁻ (X = F)", "note": "ωB97M-V is 1.12 eV from CCSD(T) for this value, so the main value is unsure. CCSD(T) is unsure, since its triples move it by 1.70 eV for this value. Its own record has more doubts.", "ωB97M-V": 1.96, "PBE0-D3(BJ)": 2.22, "r²SCAN-D4": 3.29, "B2GP-PLYP-D3(BJ)": 4.67, "CCSD(T)": 3.08}, {"member": "e⁻ + CrO2Cl2 → CrOCl2 + O⁻ (X = Cl)", "note": "ωB97M-V is 1.18 eV from CCSD(T) for this value, so the main value is unsure. CCSD(T) is unsure, since its triples move it by 1.69 eV for this value. Its own record has more doubts.", "ωB97M-V": 1.89, "PBE0-D3(BJ)": 2.17, "r²SCAN-D4": 3.19, "B2GP-PLYP-D3(BJ)": 4.6, "CCSD(T)": 3.07}, {"member": "e⁻ + CrO2Br2 → CrOBr2 + O⁻ (X = Br)", "note": "ωB97M-V is 1.20 eV from CCSD(T) for this value, so the main value is unsure. CCSD(T) is unsure, since its triples move it by 1.69 eV for this value. Its own record has more doubts.", "ωB97M-V": 1.95, "PBE0-D3(BJ)": 2.23, "r²SCAN-D4": 3.24, "B2GP-PLYP-D3(BJ)": 4.68, "CCSD(T)": 3.14}, {"member": "e⁻ + CrO2I2 → CrOI2 + O⁻ (X = I)", "note": "ωB97M-V is 1.23 eV from CCSD(T) for this value, so the main value is unsure. CCSD(T) is unsure, since its triples move it by 1.68 eV for this value. Its own record has more doubts.", "ωB97M-V": 2.07, "PBE0-D3(BJ)": 2.36, "r²SCAN-D4": 3.33, "B2GP-PLYP-D3(BJ)": 4.8, "CCSD(T)": 3.3}, {"member": "e⁻ + CrO2(NH2)2 → CrO(NH2)2 + O⁻ (X = NH2, amido)", "note": "ωB97M-V is 1.06 eV from CCSD(T) for this value, so the main value is unsure. CCSD(T) is unsure, since its triples move it by 1.58 eV for this value. Its own record has more doubts.", "ωB97M-V": 2.79, "PBE0-D3(BJ)": 3.02, "r²SCAN-D4": 3.95, "B2GP-PLYP-D3(BJ)": 4.93, "CCSD(T)": 3.85}, {"member": "e⁻ + CrO2(NMe2)2 → CrO(NMe2)2 + O⁻ (X = NMe2, dimethylamido)", "note": "The double hybrid lies 1.16 eV outside the other functionals' range for this value. Either side may be wrong, as where one determinant describes a species badly. In the reference determinant of B2GP-PLYP-D3(BJ), CrO(NMe2)2 is a mixture of spins (⟨S²⟩ is 2.20, against 2.00 for a pure triplet), which makes B2GP-PLYP-D3(BJ) less sure.", "ωB97M-V": 3.08, "PBE0-D3(BJ)": 3.32, "r²SCAN-D4": 4.24, "B2GP-PLYP-D3(BJ)": 5.4}, {"member": "e⁻ + CrO2(NEtMe)2 → CrO(NEtMe)2 + O⁻ (X = NEtMe, ethylmethylamido)", "note": "The double hybrid lies 1.16 eV outside the other functionals' range for this value. Either side may be wrong, as where one determinant describes a species badly. In the reference determinant of B2GP-PLYP-D3(BJ), CrO(NEtMe)2 is a mixture of spins (⟨S²⟩ is 2.19, against 2.00 for a pure triplet), which makes B2GP-PLYP-D3(BJ) less sure.", "ωB97M-V": 3.07, "PBE0-D3(BJ)": 3.3, "r²SCAN-D4": 4.22, "B2GP-PLYP-D3(BJ)": 5.38}, {"member": "e⁻ + CrO2(OH)2 → CrO(OH)2 + O⁻ (X = OH, hydroxo)", "note": "ωB97M-V is 1.10 eV from CCSD(T) for this value, so the main value is unsure. CCSD(T) is unsure, since its triples move it by 1.64 eV for this value. Its own record has more doubts.", "ωB97M-V": 2.36, "PBE0-D3(BJ)": 2.64, "r²SCAN-D4": 3.65, "B2GP-PLYP-D3(BJ)": 4.64, "CCSD(T)": 3.46}, {"member": "e⁻ + CrO2(OEt)2 → CrO(OEt)2 + O⁻ (X = OEt, ethoxo)", "note": "The double hybrid lies 1.26 eV outside the other functionals' range for this value. Either side may be wrong, as where one determinant describes a species badly. In the reference determinant of B2GP-PLYP-D3(BJ), CrO(OEt)2 is a mixture of spins (⟨S²⟩ is 2.30, against 2.00 for a pure triplet), which makes B2GP-PLYP-D3(BJ) less sure.", "ωB97M-V": 2.57, "PBE0-D3(BJ)": 2.82, "r²SCAN-D4": 3.84, "B2GP-PLYP-D3(BJ)": 5.1}, {"member": "e⁻ + CrO2(OiPr)2 → CrO(OiPr)2 + O⁻ (X = OiPr, isopropoxo)", "note": "The double hybrid lies 1.21 eV outside the other functionals' range for this value. Either side may be wrong, as where one determinant describes a species badly. In the reference determinant of B2GP-PLYP-D3(BJ), CrO(OiPr)2 is a mixture of spins (⟨S²⟩ is 2.27, against 2.00 for a pure triplet), which makes B2GP-PLYP-D3(BJ) less sure.", "ωB97M-V": 2.57, "PBE0-D3(BJ)": 2.83, "r²SCAN-D4": 3.84, "B2GP-PLYP-D3(BJ)": 5.04}], "agreement": {"margin": 0.05, "all methods": {"on_each_member's_sign": {"agree": 13, "disagree": 0}, "on_each_pair's_order": {"agree": 55, "disagree": 12, "too_close_to_tell": 11}}, "PBE0-D3(BJ) against ωB97M-V": {"on_each_member's_sign": {"agree": 13, "disagree": 0}, "on_each_pair's_order": {"agree": 72, "disagree": 0, "too_close_to_tell": 6}, "mean_difference": 0.235, "mean_absolute_difference_as_percent_of_the_mean_size": 9.1, "mean_absolute_difference_in_changes_between_members_as_percent_of_their_mean_size": 9.3}, "r²SCAN-D4 against ωB97M-V": {"on_each_member's_sign": {"agree": 13, "disagree": 0}, "on_each_pair's_order": {"agree": 70, "disagree": 0, "too_close_to_tell": 8}, "mean_difference": 1.2, "mean_absolute_difference_as_percent_of_the_mean_size": 46.0, "mean_absolute_difference_in_changes_between_members_as_percent_of_their_mean_size": 21.3}, "B2GP-PLYP-D3(BJ) against ωB97M-V": {"on_each_member's_sign": {"agree": 13, "disagree": 0}, "on_each_pair's_order": {"agree": 58, "disagree": 12, "too_close_to_tell": 8}, "mean_difference": 2.34, "mean_absolute_difference_as_percent_of_the_mean_size": 90.1, "mean_absolute_difference_in_changes_between_members_as_percent_of_their_mean_size": 65.4}, "CCSD(T) against ωB97M-V": {"on_each_member's_sign": {"agree": 9, "disagree": 0}, "on_each_pair's_order": {"agree": 34, "disagree": 0, "too_close_to_tell": 2}, "mean_difference": 1.1, "mean_absolute_difference_as_percent_of_the_mean_size": 44.1, "mean_absolute_difference_in_changes_between_members_as_percent_of_their_mean_size": 14.9}}}, {"quantity": "the threshold at 0 K of dissociative ionisation, in eV", "methods_and_checks": ["A threshold is the least energy that an electron has to bring for the parts at rest, with no barrier or resonance calculated, and a negative one means that the step gives out energy. Single points in PySCF, in a triple-zeta basis with diffuse functions (quadruple zeta for CCSD(T)), on ωB97X-D3(BJ) structures, with a shared spin–orbit shift and, unless the value is vertical, zero-point energy. A member may never have been made. Each ion has the lowest form that any start reached. Other isomers weren't searched for, and may lie lower. The check that follows covers only the members that are marked as within it. On 16 measured thresholds of dissociative ionisation (of halomethanes, three hydrides and three carbonyls), ωB97M-V is off by a mean of 0.25 eV (2.1%), which passes the limit of 3% that was set beforehand, as do its trends."], "members": [{"member": "e⁻ + CrO2H2 → Cr(O)H2⁺ (rearranged) + O + 2 e⁻ (X = H)", "note": "Cr(O)H2⁺ has 1 new H–H contact at a bonding distance (0.77 Å). So this value isn't comparable with an intact ion's. ωB97M-V is 1.14 eV from CCSD(T) for this value, so the main value is unsure. CCSD(T) is unsure, since its triples move it by 2.07 eV for this value. Its own record has more doubts.", "ωB97M-V": 12.44, "PBE0-D3(BJ)": 12.47, "r²SCAN-D4": 13.79, "B2GP-PLYP-D3(BJ)": 14.87, "CCSD(T)": 13.57}, {"member": "e⁻ + CrO2Me2 → Cr(O)Me2⁺ + O + 2 e⁻ (X = Me)", "note": "ωB97M-V is 0.67 eV from CCSD(T) for this value, so the main value is unsure. CCSD(T) is unsure, since its triples move it by 1.19 eV for this value. Its own record has more doubts.", "ωB97M-V": 13.25, "PBE0-D3(BJ)": 13.26, "r²SCAN-D4": 13.99, "B2GP-PLYP-D3(BJ)": 14.92, "CCSD(T)": 13.92}, {"member": "e⁻ + CrO2Et2 → Cr(O)Et2⁺ (rearranged) + O + 2 e⁻ (X = Et)", "note": "Cr(O)Et2⁺ has 1 new Cr–H contact at a bonding distance (1.89 Å). So this value isn't comparable with an intact ion's. ωB97M-V is 0.63 eV from CCSD(T) for this value, so the main value is unsure. CCSD(T) is unsure, since its triples move it by 1.10 eV for this value. Its own record has more doubts.", "ωB97M-V": 12.13, "PBE0-D3(BJ)": 12.12, "r²SCAN-D4": 12.81, "B2GP-PLYP-D3(BJ)": 13.7, "CCSD(T)": 12.75}, {"member": "e⁻ + CrO2F2 → CrOF2⁺ + O + 2 e⁻ (X = F)", "note": "ωB97M-V is 0.89 eV from CCSD(T) for this value, so the main value is unsure. CCSD(T) is unsure, since its triples move it by 1.32 eV for this value. Its own record has more doubts.", "ωB97M-V": 14.79, "PBE0-D3(BJ)": 14.88, "r²SCAN-D4": 15.52, "B2GP-PLYP-D3(BJ)": 16.36, "CCSD(T)": 15.68}, {"member": "e⁻ + CrO2Cl2 → CrOCl2⁺ + O + 2 e⁻ (X = Cl)", "note": "ωB97M-V is 0.78 eV from CCSD(T) for this value, so the main value is unsure. CCSD(T) is unsure, since its triples move it by 1.19 eV for this value. Its own record has more doubts.", "ωB97M-V": 14.07, "PBE0-D3(BJ)": 14.1, "r²SCAN-D4": 14.72, "B2GP-PLYP-D3(BJ)": 16.76, "CCSD(T)": 14.86}, {"member": "e⁻ + CrO2Br2 → CrOBr2⁺ + O + 2 e⁻ (X = Br)", "note": "ωB97M-V is 0.88 eV from CCSD(T) for this value, so the main value is unsure. CCSD(T) is unsure, since its triples move it by 1.44 eV for this value. Its own record has more doubts.", "ωB97M-V": 13.77, "PBE0-D3(BJ)": 13.73, "r²SCAN-D4": 14.36, "B2GP-PLYP-D3(BJ)": 16.64, "CCSD(T)": 14.65}, {"member": "e⁻ + CrO2I2 → CrOI2⁺ + O + 2 e⁻ (X = I)", "note": "The methods disagree on the spin of CrOI2⁺: the quartet is lower in ωB97M-V, by up to 0.05 eV. The relaxed CrOI2⁺ is taken as the doublet in every method. ωB97M-V is 0.98 eV from CCSD(T) for this value, so the main value is unsure. Its own record has more doubts.", "ωB97M-V": 12.99, "PBE0-D3(BJ)": 12.94, "r²SCAN-D4": 13.73, "B2GP-PLYP-D3(BJ)": 15.65, "CCSD(T)": 13.97}, {"member": "e⁻ + CrO2(NH2)2 → CrO(NH2)2⁺ + O + 2 e⁻ (X = NH2, amido)", "note": "ωB97M-V is 0.77 eV from CCSD(T) for this value, so the main value is unsure. CCSD(T) is unsure, since its triples move it by 1.41 eV for this value. Its own record has more doubts.", "ωB97M-V": 12.46, "PBE0-D3(BJ)": 12.48, "r²SCAN-D4": 13.12, "B2GP-PLYP-D3(BJ)": 14.74, "CCSD(T)": 13.22}, {"member": "e⁻ + CrO2(NMe2)2 → CrO(NMe2)2⁺ + O + 2 e⁻ (X = NMe2, dimethylamido)", "note": "The double hybrid lies 2.16 eV outside the other functionals' range for this value. Either side may be wrong, as where one determinant describes a species badly. In ωB97M-V, CrO(NMe2)2⁺ is a mixture of spins (⟨S²⟩ is 1.16, against 0.75 for a pure doublet), and no energy is corrected for that.", "ωB97M-V": 11.63, "PBE0-D3(BJ)": 11.6, "r²SCAN-D4": 12.26, "B2GP-PLYP-D3(BJ)": 14.42}, {"member": "e⁻ + CrO2(NEtMe)2 → CrO(NEtMe)2⁺ + O + 2 e⁻ (X = NEtMe, ethylmethylamido)", "note": "The double hybrid lies 2.02 eV outside the other functionals' range for this value. Either side may be wrong, as where one determinant describes a species badly. In ωB97M-V, CrO(NEtMe)2⁺ is a mixture of spins (⟨S²⟩ is 1.36, against 0.75 for a pure doublet), and no energy is corrected for that.", "ωB97M-V": 11.62, "PBE0-D3(BJ)": 11.62, "r²SCAN-D4": 12.34, "B2GP-PLYP-D3(BJ)": 14.36}, {"member": "e⁻ + CrO2(OEt)2 → CrO(OEt)2⁺ + O + 2 e⁻ (X = OEt, ethoxo)", "note": "The double hybrid lies 1.65 eV outside the other functionals' range for this value. Either side may be wrong, as where one determinant describes a species badly. In the reference determinant of B2GP-PLYP-D3(BJ), CrO(OEt)2⁺ is a mixture of spins (⟨S²⟩ is 1.47, against 0.75 for a pure doublet), which makes B2GP-PLYP-D3(BJ) less sure.", "ωB97M-V": 12.38, "PBE0-D3(BJ)": 12.35, "r²SCAN-D4": 12.95, "B2GP-PLYP-D3(BJ)": 14.6}, {"member": "e⁻ + CrO2(OiPr)2 → CrO(OiPr)2⁺ + O + 2 e⁻ (X = OiPr, isopropoxo)", "note": "The double hybrid lies 1.62 eV outside the other functionals' range for this value. Either side may be wrong, as where one determinant describes a species badly. In the reference determinant of B2GP-PLYP-D3(BJ), CrO(OiPr)2⁺ is a mixture of spins (⟨S²⟩ is 1.42, against 0.75 for a pure doublet), which makes B2GP-PLYP-D3(BJ) less sure.", "ωB97M-V": 12.26, "PBE0-D3(BJ)": 12.23, "r²SCAN-D4": 12.82, "B2GP-PLYP-D3(BJ)": 14.44}], "agreement": {"margin": 0.05, "all methods": {"on_each_member's_sign": {"agree": 12, "disagree": 0}, "on_each_pair's_order": {"agree": 55, "disagree": 7, "too_close_to_tell": 4}}, "PBE0-D3(BJ) against ωB97M-V": {"on_each_member's_sign": {"agree": 12, "disagree": 0}, "on_each_pair's_order": {"agree": 64, "disagree": 0, "too_close_to_tell": 2}, "mean_difference": -0.000833, "mean_absolute_difference_as_percent_of_the_mean_size": 0.2, "mean_absolute_difference_in_changes_between_members_as_percent_of_their_mean_size": 4.0}, "r²SCAN-D4 against ωB97M-V": {"on_each_member's_sign": {"agree": 12, "disagree": 0}, "on_each_pair's_order": {"agree": 62, "disagree": 1, "too_close_to_tell": 3}, "mean_difference": 0.718, "mean_absolute_difference_as_percent_of_the_mean_size": 5.6, "mean_absolute_difference_in_changes_between_members_as_percent_of_their_mean_size": 16.0}, "B2GP-PLYP-D3(BJ) against ωB97M-V": {"on_each_member's_sign": {"agree": 12, "disagree": 0}, "on_each_pair's_order": {"agree": 57, "disagree": 5, "too_close_to_tell": 4}, "mean_difference": 2.31, "mean_absolute_difference_as_percent_of_the_mean_size": 18.0, "mean_absolute_difference_in_changes_between_members_as_percent_of_their_mean_size": 49.0}, "CCSD(T) against ωB97M-V": {"on_each_member's_sign": {"agree": 8, "disagree": 0}, "on_each_pair's_order": {"agree": 26, "disagree": 0, "too_close_to_tell": 2}, "mean_difference": 0.84, "mean_absolute_difference_as_percent_of_the_mean_size": 6.3, "mean_absolute_difference_in_changes_between_members_as_percent_of_their_mean_size": 18.1}}}, {"quantity": "the threshold at 0 K of dissociative attachment, with the electron on what remains, in eV", "methods_and_checks": ["A threshold is the least energy that an electron has to bring for the parts at rest, with no barrier or resonance calculated, and a negative one means that the step gives out energy. Single points in PySCF, in a triple-zeta basis with diffuse functions (quadruple zeta for CCSD(T)), on ωB97X-D3(BJ) structures, with a shared spin–orbit shift and, unless the value is vertical, zero-point energy. A member may never have been made. Each ion has the lowest form that any start reached. Other isomers weren't searched for, and may lie lower. Thresholds of attachment aren't checked against measurements."], "members": [{"member": "e⁻ + CrO2H2 → Cr(O)H2⁻ + O (X = H)", "note": "ωB97M-V is 1.14 eV from CCSD(T) for this value, so the main value is unsure. CCSD(T) is unsure, since its triples move it by 1.84 eV for this value. Its own record has more doubts.", "ωB97M-V": 2.31, "PBE0-D3(BJ)": 2.4, "r²SCAN-D4": 3.53, "B2GP-PLYP-D3(BJ)": 4.38, "CCSD(T)": 3.45}, {"member": "e⁻ + CrO2Me2 → Cr(O)Me2⁻ + O (X = Me)", "note": "ωB97M-V is 1.16 eV from CCSD(T) for this value, so the main value is unsure. CCSD(T) is unsure, since its triples move it by 1.91 eV for this value. Its own record has more doubts.", "ωB97M-V": 2.92, "PBE0-D3(BJ)": 3.1, "r²SCAN-D4": 4.31, "B2GP-PLYP-D3(BJ)": 5.01, "CCSD(T)": 4.08}, {"member": "e⁻ + CrO2Et2 → Cr(O)Et2⁻ + O (X = Et)", "note": "ωB97M-V is 1.15 eV from CCSD(T) for this value, so the main value is unsure. CCSD(T) is unsure, since its triples move it by 1.90 eV for this value. Its own record has more doubts.", "ωB97M-V": 3.16, "PBE0-D3(BJ)": 3.34, "r²SCAN-D4": 4.51, "B2GP-PLYP-D3(BJ)": 5.27, "CCSD(T)": 4.31}, {"member": "e⁻ + CrO2F2 → CrOF2⁻ + O (X = F)", "note": "ωB97M-V is 1.29 eV from CCSD(T) for this value, so the main value is unsure. CCSD(T) is unsure, since its triples move it by 2.33 eV for this value. Its own record has more doubts.", "ωB97M-V": 0.98, "PBE0-D3(BJ)": 1.24, "r²SCAN-D4": 2.75, "B2GP-PLYP-D3(BJ)": 3.46, "CCSD(T)": 2.27}, {"member": "e⁻ + CrO2Cl2 → CrOCl2⁻ + O (X = Cl)", "note": "ωB97M-V is 1.40 eV from CCSD(T) for this value, so the main value is unsure. CCSD(T) is unsure, since its triples move it by 2.36 eV for this value. Its own record has more doubts.", "ωB97M-V": 0.3, "PBE0-D3(BJ)": 0.63, "r²SCAN-D4": 2.08, "B2GP-PLYP-D3(BJ)": 3.1, "CCSD(T)": 1.7}, {"member": "e⁻ + CrO2Br2 → CrOBr2⁻ + O (X = Br)", "note": "ωB97M-V is 1.42 eV from CCSD(T) for this value, so the main value is unsure. CCSD(T) is unsure, since its triples move it by 2.37 eV for this value. Its own record has more doubts.", "ωB97M-V": 0.23, "PBE0-D3(BJ)": 0.59, "r²SCAN-D4": 2.04, "B2GP-PLYP-D3(BJ)": 3.18, "CCSD(T)": 1.65}, {"member": "e⁻ + CrO2I2 → CrOI2⁻ + O (X = I)", "note": "ωB97M-V is 1.50 eV from CCSD(T) for this value, so the main value is unsure. CCSD(T) is unsure, since its triples move it by 2.37 eV for this value. Its own record has more doubts.", "ωB97M-V": 0.16, "PBE0-D3(BJ)": 0.57, "r²SCAN-D4": 1.97, "B2GP-PLYP-D3(BJ)": 3.34, "CCSD(T)": 1.66}, {"member": "e⁻ + CrO2(NH2)2 → CrO(NH2)2⁻ + O (X = NH2, amido)", "note": "ωB97M-V is 1.23 eV from CCSD(T) for this value, so the main value is unsure. CCSD(T) is unsure, since its triples move it by 2.20 eV for this value. Its own record has more doubts.", "ωB97M-V": 2.86, "PBE0-D3(BJ)": 3.12, "r²SCAN-D4": 4.43, "B2GP-PLYP-D3(BJ)": 5.29, "CCSD(T)": 4.09}, {"member": "e⁻ + CrO2(NMe2)2 → CrO(NMe2)2⁻ + O (X = NMe2, dimethylamido)", "note": "The double hybrid lies 1.10 eV outside the other functionals' range for this value. Either side may be wrong, as where one determinant describes a species badly.", "ωB97M-V": 3.13, "PBE0-D3(BJ)": 3.41, "r²SCAN-D4": 4.75, "B2GP-PLYP-D3(BJ)": 5.84}, {"member": "e⁻ + CrO2(NEtMe)2 → CrO(NEtMe)2⁻ + O (X = NEtMe, ethylmethylamido)", "note": "The double hybrid lies 1.10 eV outside the other functionals' range for this value. Either side may be wrong, as where one determinant describes a species badly.", "ωB97M-V": 3.03, "PBE0-D3(BJ)": 3.3, "r²SCAN-D4": 4.65, "B2GP-PLYP-D3(BJ)": 5.75}, {"member": "e⁻ + CrO2(OEt)2 → CrO(OEt)2⁻ + O (X = OEt, ethoxo)", "note": "The double hybrid lies 0.90 eV outside the other functionals' range for this value. Either side may be wrong, as where one determinant describes a species badly.", "ωB97M-V": 2.27, "PBE0-D3(BJ)": 2.55, "r²SCAN-D4": 3.99, "B2GP-PLYP-D3(BJ)": 4.88}, {"member": "e⁻ + CrO2(OiPr)2 → CrO(OiPr)2⁻ + O (X = OiPr, isopropoxo)", "note": "The double hybrid lies 0.89 eV outside the other functionals' range for this value. Either side may be wrong, as where one determinant describes a species badly.", "ωB97M-V": 2.25, "PBE0-D3(BJ)": 2.54, "r²SCAN-D4": 3.99, "B2GP-PLYP-D3(BJ)": 4.88}], "agreement": {"margin": 0.05, "all methods": {"on_each_member's_sign": {"agree": 12, "disagree": 0}, "on_each_pair's_order": {"agree": 56, "disagree": 6, "too_close_to_tell": 4}}, "PBE0-D3(BJ) against ωB97M-V": {"on_each_member's_sign": {"agree": 12, "disagree": 0}, "on_each_pair's_order": {"agree": 58, "disagree": 1, "too_close_to_tell": 7}, "mean_difference": 0.266, "mean_absolute_difference_as_percent_of_the_mean_size": 13.5, "mean_absolute_difference_in_changes_between_members_as_percent_of_their_mean_size": 7.1}, "r²SCAN-D4 against ωB97M-V": {"on_each_member's_sign": {"agree": 12, "disagree": 0}, "on_each_pair's_order": {"agree": 59, "disagree": 3, "too_close_to_tell": 4}, "mean_difference": 1.62, "mean_absolute_difference_as_percent_of_the_mean_size": 82.2, "mean_absolute_difference_in_changes_between_members_as_percent_of_their_mean_size": 16.5}, "B2GP-PLYP-D3(BJ) against ωB97M-V": {"on_each_member's_sign": {"agree": 12, "disagree": 0}, "on_each_pair's_order": {"agree": 56, "disagree": 6, "too_close_to_tell": 4}, "mean_difference": 2.56, "mean_absolute_difference_as_percent_of_the_mean_size": 130.4, "mean_absolute_difference_in_changes_between_members_as_percent_of_their_mean_size": 30.0}, "CCSD(T) against ωB97M-V": {"on_each_member's_sign": {"agree": 8, "disagree": 0}, "on_each_pair's_order": {"agree": 24, "disagree": 0, "too_close_to_tell": 4}, "mean_difference": 1.29, "mean_absolute_difference_as_percent_of_the_mean_size": 79.6, "mean_absolute_difference_in_changes_between_members_as_percent_of_their_mean_size": 10.7}}}]}